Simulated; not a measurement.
{"formula": "Cs4ZrTe4", "space_group": "P4_2/nmc", "property": "orbital make-up of the electronic states", "method": {"name": "r²SCAN+rVV10, with Löwdin's projections of the states", "program": "our DFT code", "known_error": "In our tests on 61 crystals, our DFT code and VASP agreed within 0.05 eV on a centre and 1 point on a share nine times in ten, but another choice of orbitals often changes a share by 10 to 60% of itself, and typically moves a centre by 0.1 eV, or by 0.3 for an early metal's d and 0.7 for a metal's p."}, "notes": ["Our DFT code projects the states on free atoms' orbitals, made orthogonal by Löwdin's method, and our own script averages over energy, so counts and shares are approximate.", "A shell's centre is the mean energy of the middle 80% of its filled states, over all its element's atoms, and its marks are the means around their 10% and 90% points. Its count includes its share of the bonds, so a formally empty shell has one too.", "Energies are from the valence-band top, and states are counted down to −17 eV. A shell may have gaps between its marks, so its centre is a mean and needn't be a level. Weight in a distant band can pull a mark far out, and the centre too.", "The shares of the highest filled and the lowest empty state are means over any states that are degenerate with them. Those within 0.3 eV can differ, since a flatter band nearby can outweigh that state.", "The rest of the states lies in shells that aren't named, such as most elements' outer s, or in no orbital, as between the atoms. Most metals' empty p shells aren't projected on, so their neighbours' counts and shares take in part of that weight.", "The empty d shell of Cs isn't projected on, so the other atoms' shares take in part of that weight.", "These states are calculated without spin–orbit coupling, which would split Cs 5p and Te 5p.", "The remaining notes are on the crystal's structure and ground state.", "The gap in r²SCAN+rVV10 is typically 20 to 30% too narrow, by our tests.", "With spin–orbit coupling a gap in r²SCAN+rVV10 is usually too narrow, so it needn't be nearer the real one than the gap without."], "structure": {"origin_choice": 2, "cell": {"a": 10.675, "c": 8.029}, "sites": [["Cs", "8g", 0.25, 0.0292, 0.5884], ["Zr", "2a", 0.75, 0.25, 0.75], ["Te", "8g", 0.25, 0.5364, 0.0599]], "relaxed_in": "r²SCAN+rVV10", "starting_structure": "a calculated one from the Alexandria database"}, "values": {"filled_shells": {"Cs 5p": {"electrons_per_atom": 6.0, "centre_eV": -8.23, "lower_mark_eV": -8.5, "upper_mark_eV": -8.1}, "Zr 4d": {"electrons_per_atom": 2.9, "centre_eV": null, "lower_mark_eV": null, "upper_mark_eV": -1.0}, "Te 5s": {"electrons_per_atom": 1.8, "centre_eV": -9.53, "lower_mark_eV": -9.9, "upper_mark_eV": -8.5}, "Te 5p": {"electrons_per_atom": 4.9, "centre_eV": -0.9, "lower_mark_eV": -1.7, "upper_mark_eV": -0.1}}, "shares_within_0.3_eV_of_the_valence_band_top_percent": {"Te 5p": 95, "the rest": 4}, "shares_within_0.3_eV_of_the_conduction_band_bottom_percent": {"Zr 4d": 62, "Te 5p": 17, "Te 5s": 1, "the rest": 19}, "shares_of_the_highest_filled_state_percent": {"Te 5p": 97, "the rest": 3}, "shares_of_the_lowest_empty_state_percent": {"Zr 4d": 56, "Te 5p": 15, "Te 5s": 2, "the rest": 26}}, "ground_state": {"method": "r²SCAN+rVV10", "program": "our DFT code", "energy_above_hull_meV_per_atom": 0, "magnetic_order": "none"}, "notes_on_the_results": {"notes": ["Part of Zr 4d lies far down, among the s bands, which pull its lower mark down to −5.2 eV, and can pull its centre too, which comes out at −1.27 eV, so neither is given as a value.", "The highest energy at which Cs 5p holds most of the states is −7.95 eV, and the next band begins 5.85 eV above that."]}, "run_times": {"this_property": ["Our DFT code, r²SCAN+rVV10 single point with density of states (18 atoms, 3×3×3 k-mesh, 252-point k-mesh for the density of states): 64 s on 16 vCPUs (Intel Xeon)."]}}